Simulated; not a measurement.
{"formula": "Li2CO3", "space_group": "C2/c", "property": "the electronic and static permittivities, Born charges and optical vibrations at Γ", "method": {"name": "the dielectric response, starting from the crystal as relaxed in BLYP", "program": "our DFT code", "run_in": "BLYP", "as_run": ["Our DFT code calculated the response to a field and the vibrations at Γ by perturbation theory in BLYP, for the relaxed crystal."], "by_quantity": ["birefringence: BLYP, of the electrons alone, at long wavelengths; in size", "refractive index: BLYP, of the electrons alone, at long wavelengths"], "in_general": "Perturbation theory gives the electronic permittivity and, except in most magnets, the Born charges. Where it can't take the ground state's functional, another stands in. Harmonic vibrations give the ions' part. Against measurements, r²SCAN's electronic permittivity was typically 5% off (HSE06's 2%), at worst 31% high or 66% low, and the top frequency 3%. Across 120 crystals, r²SCAN's static permittivity was typically 4% off below 20, and 21% above. Our DFT code gives the electrons' response and force constants. A repeat uses VASP. Our own scripts take slopes where runs give only forces or Berry phases, impose symmetry and sum rules, find the modes, and apply Gonze and Lee's formulas."}, "notes": ["Our DFT code calculated the response to a field and the vibrations at Γ by perturbation theory in BLYP, for the relaxed crystal."], "values": {"electronic_permittivity": 2.34, "static_permittivity": 5.5, "refractive_index": 1.531, "birefringence": 0.159, "lowest_optical_vibration_at_Γ_in_cm⁻¹": 99, "highest_vibration_at_Γ_without_the_longitudinal_shift_in_cm⁻¹": 1410, "highest_vibration_at_Γ_with_the_longitudinal_shift_in_cm⁻¹": 1538}, "structure": {"cell": {"a": 8.385, "b": 5.021, "c": 6.431, "beta": 114.16}, "sites": [["Li", "8f", 0.1989, 0.0512, 0.3399], ["C", "4e", 0, 0.5662, 0.25], ["O", "4e", 0, 0.8221, 0.25], ["O", "8f", 0.1476, 0.436, 0.3153]], "relaxed_in": "BLYP", "starting_structure": "a measured one from the Crystallography Open Database"}, "notes_on_the_results": {"notes": ["Electronic permittivity ε∞, with the ions held: 2.49 along b, and from 2.03 to 2.51 in the plane of a and c, with a mean of 2.34. Well below the gap and above the vibrations, the mean gives a refractive index of 1.531, and the birefringence is 0.159.", "Born charges in e, as means over directions: Li +1.06, C +2.02 (principal values +0.38, +2.79 and +2.89), O1 −1.35 (principal values −2.26, −1.13 and −0.66), O2 −1.40 (principal values −2.33, −1.03 and −0.84).", "Static permittivity, with the ions free and the cell held: 5.09 along b, and from 5.23 to 6.17 in the plane of a and c, with a mean of 5.50. Of the 3.15 that the ions add to the mean, 0.81 comes from the vibration at 310 cm⁻¹ (kinetic energy 66% Li and 31% O), 0.39 from that at 151 cm⁻¹ (88% O and 11% Li) and 0.38 from that at 472 cm⁻¹ (84% Li and 14% O). The polar vibrations' mean frequency, weighted by what each adds and taken over inverse squares, is 294 cm⁻¹.", "Optical vibrations at Γ, without the longitudinal shift, run from 99 to 1410 cm⁻¹, and number 33. The lowest one's kinetic energy is 77% O and 14% C, and the highest one's 73% C and 27% O. With the field that a long polar wave brings, the highest frequency in any direction is 1538 cm⁻¹."]}, "run_times": {"this_calculation": ["Our DFT code, BLYP DFPT Γ-point phonons, permittivity and Born charges with their ground state (12 atoms, 75 k-points): 28 s on 16 vCPUs (AMD EPYC)."]}}